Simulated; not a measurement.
{"formula": "CdBi2", "space_group": "I4/mmm", "property": "plasma frequency and Fermi velocity", "method": {"name": "r²SCAN+rVV10", "program": "The DFT code and BoltzTraP2 26.3.1", "known_error": "In our tests on 28 metals, its plasma frequencies missed the measured ones by 13% in the median and were mostly too high, most of all in the magnets Fe and FeSn, at 1.7 and 2.6 times the measured."}, "notes": ["BoltzTraP2 interpolated the bands from 3864 irreducible k-points. The sums over the Fermi surface are at 300 K, without spin–orbit coupling. The plasma frequency is Drude's, unscreened. All electrons are taken to have one mean free path λ, which isn't calculated. Correlations that make electrons heavier are left out."], "values": {"plasma_frequency_eV": 6.95, "rms_fermi_velocity_1e5_m_per_s": 11.1, "resistivity_times_mean_free_path_1e-16_ohm_m2": 11.9, "lowest_plasma_frequency_eV": 6.11, "highest_plasma_frequency_eV": 7.34, "resistivity_times_mean_free_path_along_best_axis_1e-16_ohm_m2": 10.8, "resistivity_times_mean_free_path_along_worst_axis_1e-16_ohm_m2": 14.8}, "structure": {"cell": {"a": 4.406, "c": 9.641}, "sites": [["Cd", "2a", 0, 0, 0], ["Bi", "4e", 0, 0, 0.3059]], "relaxed_in": "r²SCAN+rVV10", "starting_structure": "a calculated one from the Alexandria database"}, "ground_state": {"method": "r²SCAN+rVV10", "program": "dft", "energy_above_hull_meV_per_atom": 166, "magnetic_order": "none"}, "notes_on_the_results": {"notes": ["The plasma frequency is 7.34 eV in the ab plane and 6.11 along c, with a root mean square of 6.95. On their own k-mesh, these sums have 0.47 states per eV and atom at the Fermi level.", "The resistivity times λ is 10.8 × 10⁻¹⁶ Ω m² in the ab plane and 14.8 along c, with a harmonic mean of 11.9.", "The remaining notes are on the crystal's structure and ground state.", "Another structure of this formula, one built by analogy with a form of CdAs₂, in space group I4_122, lies 99 meV per atom below the crystal."]}, "run_times": {"this_property": ["r²SCAN+rVV10 single point with band energies, 6 runs (3 atoms, 512 k-points): from 10 s (bands at 89 k-points) to 20 s (bands at 320 k-points) on 4 vCPUs, summing to 86 s.", "r²SCAN+rVV10 single point with band energies, 3 runs (3 atoms, 512 k-points): from 6 s (bands at 528 k-points) to 29 s (bands at 1,352 k-points) on 16 vCPUs, summing to 61 s.", "BoltzTraP2, band interpolation and Boltzmann transport, 4 runs (3 atoms, 4 bands): from 8 s (89 irreducible k-points) to 21 s (1,352 irreducible k-points) on 4 vCPUs, summing to 52 s.", "BoltzTraP2, band interpolation and Boltzmann transport (3 atoms, 4 bands, 3,864 irreducible k-points): 72 s on 32 vCPUs (AMD EPYC).", "Together these used 64 vCPU-minutes."]}}